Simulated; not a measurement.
{"formula": "Na4CuPd3O8", "space_group": "C2/m", "property": "magnetic ground state among collinear orders", "method": {"name": "r²SCAN+U (U = 3 eV on Cu)", "program": "dft", "known_error": "It can choose the wrong order, or give one to a crystal that really has none, and on three antiferromagnets of divalent Cu in our tests, r²SCAN with a U made the strongest coupling 1.3 to 1.9 times the measured one. Its competing phases and elements may have used any of our builds. Put on one zero, their energies agreed within 0.13 meV per atom in nine of ten, but about one magnetic run in fifty ended in another state."}, "notes": ["The moments are spins alone, and a site's is that within a sphere whose radius is about 0.4 of its atom's shortest bond.", "A label such as O3 counts that element's sites, in the structure's order.", "In our tests on ten oxides and oxychlorides of divalent Cu, the gap in r²SCAN with a U missed measured ones by 0.4 eV on average, and was from 1.0 too narrow to 0.4 too wide.", "Where Cu is beyond divalent, the gap and the moments can be false: r²SCAN with a U gave both to LaCuO₃, whose films are paramagnetic metals (Wang et al., arXiv:2504.07369, 2025)."], "caution": "Some of these results are doubtful; see the notes after them.", "values": {"magnetic_order": "antiferromagnetic", "kind_of_order_is_decided_in_this_method": true, "net_moment_μB_per_formula_unit": 0.0, "site_moments_μB": {"Cu": [0.65, -0.65], "O3": [0.08, -0.08]}, "list_of_orders": [{"order": "the ground state's order (spins opposed in all of the Cu–Cu pairs at 5.98 Å, all at 6.05 Å and half at 6.52 Å)", "energy_meV_per_magnetic_atom": -2.8}, {"order": "spins opposed in all of the Cu–Cu pairs at 5.98 Å, none at 6.05 Å and half at 6.52 Å", "energy_meV_per_magnetic_atom": -2.5}, {"order": "spins opposed in none of the Cu–Cu pairs at 5.98 Å, all at 6.05 Å and all at 6.52 Å", "energy_meV_per_magnetic_atom": -0.2}, {"order": "parallel spins", "energy_meV_per_magnetic_atom": 0}]}, "structure": {"cell": {"a": 11.59, "b": 5.976, "c": 6.049, "beta": 118.66}, "sites": [["Na", "2a", 0, 0, 0], ["Na", "2b", 0, 0.5, 0], ["Na", "4f", 0.25, 0.25, 0.5], ["Cu", "2c", 0, 0, 0.5], ["Pd", "2d", 0, 0.5, 0.5], ["Pd", "4e", 0.25, 0.25, 0], ["O", "4i", 0.2193, 0, 0.1887], ["O", "4i", 0.274, 0, 0.8024], ["O", "8j", 0.0528, 0.2456, 0.7497]], "relaxed_in": "r²SCAN+U (U = 3 eV on Cu)", "starting_structure": "a calculated one from the Alexandria database"}, "ground_state": {"method": "r²SCAN+U", "program": "dft", "energy_above_hull_meV_per_atom": 24}, "notes_on_the_results": {"notes": ["By their coarse meshes of k-points, the list's energies can be several meV off.", "Spins are opposed in all of the Cu–Cu pairs at 5.98 Å and in all at 6.05 Å. The spins form alternating (1 1 −1) layers, 4.2 Å apart.", "This is the lowest state found from seven collinear starts. The list's distances and energies, per Cu, are from rougher runs with fewer k-points, on the structure relaxed from parallel spins. With the full k-points, and relaxed only where that promised a gain, this state lies 2.7 meV per Cu below parallel spins. Relaxing this order promised next to no gain, so its structure is the one to which the parallel start relaxed. The list leaves out further states, from +2.3 up.", "The electrons with a U may settle in several states, and this is the lowest that a search found in this cell."]}}